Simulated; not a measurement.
{"material": "amorphous Zr₀.₇Al₀.₃O₁.₈₅ on GaN", "family": "amorphous insulators on GaN and silicon carbide", "design": {"channel": "GaN", "host": "Zr", "guest": "Al", "share": 0.3, "nitrogen": 0}, "what": "one cell of amorphous Zr₀.₇Al₀.₃O₁.₈₅", "formula": "Al12Zr28O74", "method": "Quenched from the melt with the learned potential PET-MAD, which also gave the vibrations, and relaxed with its cell in r²SCAN (our DFT code). The gap with vibrations is from one snapshot, so its difference from the gap at rest is noisy. A gap is at Γ. It passes over one filled level for every 20 anions, and up to as many empty ones that are spread over fewer than ten atoms. The optical permittivity is from r²SCAN in VASP.", "check_against_measurements": {"summary": "Barriers for holes were compared with 18 photoemission values from three groups, mostly of simple oxides on GaN. A change of insulator within one group's values was 0.63 eV off, against 1.03 eV for predicting no change, but among the metal oxides alone it was hardly better than predicting no change. Barriers for electrons failed the same check (1.6 eV off, no better than no change), and oxynitrides, the interface's own dipole and the other properties are unchecked.", "properties": {"barrier for holes": {"bar": "missed, with an error in a change of 0.63 eV, where 0.5 was allowed and predicting no change gives 1.03", "least_change_taken_as_resolved": "0.65 eV"}}, "failed": {"barrier for electrons": "an error in a change of 1.63 eV, against a bar of 0.50 and 1.60 for predicting no change"}}, "caveats": ["The hybrid's gaps of these glasses can miss those of real films by about 2 eV either way. Silica's is 9.9 eV against a measured 8.9 (Afanas'ev and Stesmans, 2000), and MgO's barriers on GaN are 2.3 eV for holes and 0.1 for electrons, against a measured 1.2 and 2.8 (Supardan and colleagues, 2019)."], "caution": "Some of these results are doubtful; see the notes after them.", "quench_ps": 13.8, "partly_crystallised": false, "density_g_cm3": 4.446, "optical_permittivity_zz": 3.832, "gap_ev": {"r2scan": 4.477, "hse06": 5.607, "dielectric_dependent_pbe0": 6.489, "dielectric_dependent_pbe0_with_vibrations": 6.128}, "cations": {"Al": {"anions_around": 4.25, "median_bond_angstrom": 1.791}, "Zr": {"anions_around": 6.321, "median_bond_angstrom": 2.11}}, "largest_force_left_ev_angstrom": 0.046, "structure_from_learned_potential": {"lattice_angstrom": [[11.513, 0.0, 0.0], [0.0, 11.513, 0.0], [0.0, 0.0, 11.513]], "sites_fractional": [["Zr", 0.8329, 0.9985, 0.8625], ["Al", 0.5618, 0.5965, 0.4633], ["Al", 0.6176, 0.9063, 0.7692], ["Al", 0.3079, 0.5145, 0.4708], ["Zr", 0.0805, 0.0315, 0.9964], ["O", 0.0352, 0.3199, 0.582], ["O", 0.9678, 0.6966, 0.3925], ["O", 0.8617, 0.8112, 0.1881], ["Zr", 0.5868, 0.2798, 0.1273], ["O", 0.512, 0.8316, 0.8565], ["O", 0.8662, 0.6664, 0.9953], ["O", 0.5998, 0.9543, 0.3983], ["Zr", 0.4434, 0.8668, 0.3211], ["O", 0.8216, 0.1569, 0.749], ["O", 0.794, 0.0576, 0.2538], ["O", 0.1466, 0.5611, 0.7576], ["O", 0.3551, 0.8884, 0.4813], ["O", 0.4377, 0.5305, 0.3921], ["O", 0.2901, 0.738, 0.7256], ["Al", 0.2963, 0.2137, 0.9923], ["O", 0.6977, 0.3277, 0.8148], ["Zr", 0.4454, 0.2601, 0.6067], ["Al", 0.6505, 0.0215, 0.2693], ["Zr", 0.234, 0.3912, 0.2061], ["O", 0.9465, 0.9077, 0.9676], ["O", 0.2085, 0.4417, 0.3824], ["Zr", 0.0211, 0.4515, 0.7041], ["O", 0.3993, 0.197, 0.7713], ["O", 0.5295, 0.3971, 0.6905], ["Al", 0.7633, 0.4826, 0.2955], ["O", 0.9811, 0.9938, 0.7545], ["Zr", 0.87, 0.6321, 0.5229], ["Zr", 0.5714, 0.1995, 0.849], ["O", 0.7066, 0.3397, 0.2885], ["O", 0.5347, 0.7497, 0.4471], ["O", 0.5312, 0.2877, 0.4516], ["O", 0.8655, 0.5169, 0.6849], ["Zr", 0.7235, 0.5584, 0.0017], ["O", 0.2696, 0.6578, 0.5149], ["Zr", 0.0089, 0.1652, 0.6952], ["O", 0.9866, 0.3097, 0.804], ["Zr", 0.1384, 0.6905, 0.6285], ["O", 0.8465, 0.4272, 0.9903], ["Zr", 0.0304, 0.401, 0.4136], ["Zr", 0.3207, 0.8384, 0.872], ["O", 0.6896, 0.2143, 0.0022], ["O", 0.5919, 0.6656, 0.0799], ["O", 0.8228, 0.542, 0.1739], ["O", 0.4244, 0.7135, 0.2344], ["Zr", 0.4178, 0.202, 0.3381], ["Zr", 0.2104, 0.0402, 0.244], ["O", 0.9791, 0.2512, 0.3527], ["O", 0.9337, 0.1323, 0.9534], ["O", 0.7261, 0.8724, 0.9751], ["O", 0.0897, 0.6956, 0.1606], ["O", 0.3343, 0.9616, 0.7313], ["Zr", 0.495, 0.5441, 0.213], ["O", 0.2551, 0.2273, 0.2723], ["O", 0.4375, 0.3571, 0.224], ["O", 0.6307, 0.0379, 0.8518], ["O", 0.7364, 0.3363, 0.5701], ["O", 0.2508, 0.6903, 0.961], ["O", 0.2493, 0.3541, 0.0297], ["O", 0.3554, 0.1504, 0.5013], ["O", 0.9444, 0.9285, 0.4131], ["O", 0.6015, 0.4504, 0.0949], ["O", 0.8714, 0.4829, 0.4062], ["O", 0.5683, 0.153, 0.2488], ["Zr", 0.5623, 0.8265, 0.0354], ["Zr", 0.2696, 0.7289, 0.1367], ["Zr", 0.9008, 0.0995, 0.3799], ["O", 0.3674, 0.4945, 0.8345], ["O", 0.671, 0.5692, 0.8399], ["O", 0.0498, 0.5457, 0.5478], ["O", 0.064, 0.4376, 0.2141], ["O", 0.0602, 0.9788, 0.1686], ["O", 0.2487, 0.86, 0.2578], ["Al", 0.6836, 0.2867, 0.4297], ["Zr", 0.9826, 0.5574, 0.1015], ["Zr", 0.9279, 0.9006, 0.5982], ["Zr", 0.2282, 0.004, 0.5335], ["O", 0.1815, 0.9209, 0.9171], ["O", 0.7445, 0.1489, 0.4671], ["O", 0.0656, 0.5025, 0.965], ["O", 0.6359, 0.566, 0.3233], ["O", 0.1785, 0.1221, 0.6571], ["O", 0.1369, 0.055, 0.4016], ["O", 0.9326, 0.0885, 0.5613], ["O", 0.3829, 0.0339, 0.2933], ["O", 0.4563, 0.2205, 0.9984], ["O", 0.7844, 0.8007, 0.5191], ["Zr", 0.998, 0.8192, 0.2797], ["Al", 0.738, 0.1899, 0.6215], ["Al", 0.2801, 0.0992, 0.7697], ["Zr", 0.2343, 0.5192, 0.9335], ["O", 0.2292, 0.1077, 0.0839], ["O", 0.5626, 0.8716, 0.6313], ["O", 0.1991, 0.156, 0.8837], ["O", 0.4784, 0.6111, 0.614], ["O", 0.5709, 0.9168, 0.1855], ["O", 0.7707, 0.9064, 0.7266], ["O", 0.3331, 0.4174, 0.59], ["Al", 0.8537, 0.811, 0.0385], ["Al", 0.6432, 0.8508, 0.5005], ["O", 0.3821, 0.8452, 0.0447], ["O", 0.9621, 0.7319, 0.6453], ["Al", 0.4149, 0.4969, 0.6953], ["Zr", 0.4104, 0.7753, 0.6038], ["Zr", 0.6919, 0.4729, 0.697], ["Zr", 0.8406, 0.2808, 0.9098], ["O", 0.6918, 0.5764, 0.5469], ["O", 0.1192, 0.8728, 0.5829], ["O", 0.3091, 0.5478, 0.1397], ["O", 0.5914, 0.169, 0.6636]]}, "structure_after_r2scan": {"lattice_angstrom": [[11.325, -0.008, 0.069], [-0.008, 11.653, 0.234], [0.069, 0.234, 11.503]], "sites_fractional": [["Zr", 0.8335, 0.9939, 0.8641], ["Al", 0.5641, 0.5943, 0.4582], ["Al", 0.6126, 0.9101, 0.759], ["Al", 0.3093, 0.5085, 0.4728], ["Zr", 0.0832, 0.0363, 0.996], ["O", 0.04, 0.3162, 0.5855], ["O", 0.988, 0.715, 0.4133], ["O", 0.868, 0.804, 0.1943], ["Zr", 0.5738, 0.2853, 0.1138], ["O", 0.5142, 0.8257, 0.8509], ["O", 0.8725, 0.6702, 0.9966], ["O", 0.6038, 0.95, 0.3889], ["Zr", 0.4444, 0.8681, 0.3176], ["O", 0.8168, 0.1524, 0.7642], ["O", 0.7962, 0.0627, 0.2466], ["O", 0.1409, 0.5576, 0.7629], ["O", 0.354, 0.8772, 0.4782], ["O", 0.4393, 0.5305, 0.39], ["O", 0.2883, 0.7334, 0.7236], ["Al", 0.2865, 0.226, 0.9805], ["O", 0.6979, 0.3227, 0.8164], ["Zr", 0.4389, 0.2477, 0.6142], ["Al", 0.6486, 0.0291, 0.2606], ["Zr", 0.2377, 0.3936, 0.2036], ["O", 0.9615, 0.9042, 0.9688], ["O", 0.2142, 0.4341, 0.3847], ["Zr", 0.022, 0.4458, 0.7032], ["O", 0.3939, 0.1715, 0.7774], ["O", 0.5232, 0.3786, 0.7023], ["Al", 0.7648, 0.4865, 0.2978], ["O", 0.9792, 0.9907, 0.7513], ["Zr", 0.8714, 0.6302, 0.5262], ["Zr", 0.5719, 0.1919, 0.846], ["O", 0.707, 0.3489, 0.2989], ["O", 0.537, 0.7461, 0.4443], ["O", 0.522, 0.2917, 0.4571], ["O", 0.8645, 0.5111, 0.6819], ["Zr", 0.7294, 0.5588, 0.9947], ["O", 0.2723, 0.6499, 0.5164], ["Zr", 0.0071, 0.1675, 0.6972], ["O", 0.9825, 0.3056, 0.8051], ["Zr", 0.1364, 0.6893, 0.6253], ["O", 0.8378, 0.4219, 0.9838], ["Zr", 0.033, 0.4015, 0.4139], ["Zr", 0.3271, 0.8369, 0.8618], ["O", 0.6822, 0.2046, 0.0035], ["O", 0.5969, 0.6692, 0.0733], ["O", 0.823, 0.5375, 0.1689], ["O", 0.4325, 0.719, 0.2277], ["Zr", 0.4173, 0.2062, 0.3407], ["Zr", 0.2162, 0.0459, 0.2438], ["O", 0.9761, 0.255, 0.3591], ["O", 0.9326, 0.1243, 0.9595], ["O", 0.7356, 0.8729, 0.9803], ["O", 0.0943, 0.7088, 0.1746], ["O", 0.3378, 0.9537, 0.7112], ["Zr", 0.4989, 0.55, 0.2085], ["O", 0.253, 0.2279, 0.2708], ["O", 0.4333, 0.3624, 0.2234], ["O", 0.6227, 0.0273, 0.8556], ["O", 0.7416, 0.326, 0.5723], ["O", 0.2412, 0.7028, 0.9597], ["O", 0.2442, 0.362, 0.0283], ["O", 0.3524, 0.147, 0.5032], ["O", 0.9357, 0.9413, 0.4225], ["O", 0.6001, 0.4546, 0.0908], ["O", 0.8798, 0.4972, 0.4012], ["O", 0.5674, 0.1622, 0.2439], ["Zr", 0.5652, 0.8309, 0.0335], ["Zr", 0.2731, 0.735, 0.1362], ["Zr", 0.8873, 0.1079, 0.3819], ["O", 0.3676, 0.4985, 0.8373], ["O", 0.6722, 0.5615, 0.8327], ["O", 0.0528, 0.5425, 0.5488], ["O", 0.0662, 0.4455, 0.225], ["O", 0.0661, 0.9788, 0.17], ["O", 0.2625, 0.8668, 0.2504], ["Al", 0.6766, 0.2905, 0.4361], ["Zr", 0.9882, 0.5739, 0.1189], ["Zr", 0.9267, 0.8943, 0.6035], ["Zr", 0.2371, 0.9987, 0.5396], ["O", 0.2098, 0.961, 0.8925], ["O", 0.7249, 0.1474, 0.4572], ["O", 0.0651, 0.513, 0.986], ["O", 0.6391, 0.5751, 0.3167], ["O", 0.1719, 0.1074, 0.6618], ["O", 0.1425, 0.0435, 0.4023], ["O", 0.8997, 0.106, 0.5714], ["O", 0.3877, 0.0389, 0.2998], ["O", 0.4495, 0.2335, 0.9912], ["O", 0.7843, 0.793, 0.5215], ["Zr", 0.0002, 0.8335, 0.2893], ["Al", 0.7498, 0.1745, 0.6163], ["Al", 0.2643, 0.076, 0.7847], ["Zr", 0.2305, 0.532, 0.9317], ["O", 0.2303, 0.1153, 0.0788], ["O", 0.5627, 0.867, 0.6239], ["O", 0.183, 0.174, 0.8766], ["O", 0.4828, 0.5984, 0.614], ["O", 0.5694, 0.9271, 0.1763], ["O", 0.7683, 0.9096, 0.7247], ["O", 0.3297, 0.4109, 0.5957], ["Al", 0.8632, 0.81, 0.0433], ["Al", 0.645, 0.847, 0.4942], ["O", 0.3822, 0.8493, 0.0342], ["O", 0.958, 0.7267, 0.6536], ["Al", 0.414, 0.4853, 0.6981], ["Zr", 0.4135, 0.7634, 0.6001], ["Zr", 0.6887, 0.4621, 0.6961], ["Zr", 0.8372, 0.2746, 0.9161], ["O", 0.6939, 0.5652, 0.5396], ["O", 0.117, 0.8689, 0.5865], ["O", 0.3113, 0.5544, 0.1375], ["O", 0.5949, 0.1619, 0.6638]]}, "notes_on_the_results": {"known_limit": "Against 12 measured cases on GaN and SiC, ten of this method's conduction edges were within about 0.8 eV, as often high as low. MgO's was about 3 eV too low, and that of an oxide of Al and Ti 1.5 eV too high. So a change in the barrier for electrons between insulators was no better than predicting none. "}, "run_times": ["r²SCAN and HSE06 on the channel's crystal in our DFT code (4 atoms): 11 s on 16 vCPUs (Intel Xeon).", "melt, quench and vibrations of the glass with PET-MAD, 6 runs (114 atoms): 1,701 to 1,749 s each on 4 vCPUs (AMD EPYC).", "r²SCAN relaxation of the glass in our DFT code, 6 runs (114 atoms): 88 to 669 s each on 16 vCPUs (AMD EPYC).", "levels of the glass in our DFT code, once with HSE06 and twice with dielectric-dependent PBE0, 6 runs (114 atoms): 209 to 320 s each on 16 vCPUs (AMD EPYC).", "melt and quench of the insulator on the channel with PET-MAD, 10 runs (291 atoms): 603 to 2,010 s each on 16 vCPUs (AMD EPYC, Intel Xeon).", "r²SCAN relaxation of the stack in our DFT code, 10 runs (381 atoms): 273 to 712 s each on 16 vCPUs (AMD EPYC)."]}